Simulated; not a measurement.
{"formula": "CaGa2As2", "space_group": "P6_3/mmc", "property": "point defect", "of": {"defect": "Se on As's site"}, "method": {"name": "HSE06 supercell at one k-point, with the atoms held where r²SCAN left them after a search in PBEsol, and corrected for its size", "program": "VASP 6.6.1, with our DFT code for the band gap and the permittivities, and pydefect 0.10.1 for the correction"}, "notes": ["Only the nearest neighbours are listed, so longer bonds may be left out."], "caution": "Some of these results are doubtful; see the notes after them.", "values": {"host_band_gap_eV": 0.48, "stable_charges": [1, 0], "further_charges_may_be_stable": true, "transition_levels": [{"charges": "+1/0", "above_valence_band_eV": null, "below_conduction_band_eV": null}]}, "structure": {"cell": {"a": 3.975, "c": 16.729}, "sites": [["Ca", "2a", 0, 0, 0], ["Ga", "4f", "1/3", "2/3", 0.1769], ["As", "4f", "1/3", "2/3", 0.6153]], "relaxed_in": "r²SCAN", "starting_structure": "a guess, made by putting other elements into another crystal's structure, and relaxing or resizing it with learned potentials"}, "ground_state": {"method": "r²SCAN", "program": "our DFT code", "energy_above_hull_meV_per_atom": 0, "magnetic_order": "none"}, "notes_on_the_results": {"notes": ["Charges from +1 to −1 were calculated, in a supercell of 70 atoms whose images lie 10.5 Å apart. There, at one mean-value k-point, away from Γ, VASP relaxed twelve defect structures with PBEsol, and then, with r²SCAN, the best at each charge that the defect held. A relaxation stops, often at its first step in the second functional, once it is predicted to gain under 4 meV more in the first or 8 meV in the second, and that gain is counted. One that runs out of steps may have up to 50 meV left. The size correction (after Kumagai and Oba) uses a static permittivity of 16 to 20 by axis, from our DFT code's perturbation theory with r²SCAN. That functional gives this crystal a direct gap of only 0.44 eV, so the permittivity is a rough one, from a coarse k-mesh that avoids the points of high symmetry.", "VASP then ran HSE06 on two of the defect's structures and on the perfect cell, with the atoms held. Those are the states that were stable in r²SCAN or might become so, and the hybrid hasn't tested any other charge. The valence-band top is the perfect cell's highest level, moved by r²SCAN's step from its k-point to the true top, and the gap of 0.5 eV is HSE06's by our DFT code.", "As the Fermi level rises through the gap, the defect's charge goes from +1 to 0. (+1/0) isn't settled: at a charge of 0, the search for a trapped electron found only one that has at most a quarter of its orbital on any one atom, and whose depth this method can't give. It isn't known whether the defect can turn negative.", "Counting from the valence-band top, the study from r²SCAN's energies, in the same gap, has (+1/−1) unsettled at 0.39 eV. Not all of that study's levels are settled.", "At a charge of +1, it has 3 Ga at 2.62 to 2.66 Å and 3 Ca at 3.06 Å, where As had 3 Ga at 2.52 Å and 3 Ca at 3.00 Å.", "The remaining notes are on the crystal's structure and ground state.", "In r²SCAN, a gap as narrow as this crystal's is often half the real one, or less."], "on_the_method": {"known_error": "Twenty donors' levels were 0.13 eV from measured ones on average, but the eight deeper than 0.1 eV were 0.3 off and the worst 1.2."}}, "run_times": {"this_property": ["Our DFT code, r²SCAN single point (10 atoms, 72 k-points): 11 s on 4 vCPUs (Intel Xeon).", "Our DFT code, HSE06 single point with band energies, 2 runs (10 atoms, 98 k-points): 47 s (bands at 1 k-point) and 58 s (bands at 3 k-points) on 16 vCPUs (AMD EPYC).", "Our DFT code, r²SCAN single point with band energies (10 atoms, 128 k-points, bands at 4 k-points): 11 s on 4 vCPUs (Intel Xeon).", "Our DFT code, r²SCAN DFPT permittivity and Born charges with their ground state (10 atoms, 72 k-points): 87 s on 16 vCPUs (AMD EPYC).", "Our DFT code, r²SCAN DFPT Γ-point phonons with their ground state (10 atoms, 72 k-points): 12 min on 16 vCPUs (Intel Xeon).", "pydefect, finite-size charge corrections, 17 runs: 2 to 4 s each on 4 vCPUs, summing to 41 s.", "Its runs, timed or not, include those on the perfect crystal, and the semilocal search for the defect's structures."]}}